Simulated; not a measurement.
{"formula": "IrZnBi", "space_group": "I4/mmm", "property": "electric field gradients and quadrupole couplings", "method": {"name": "r²SCAN", "program": "dft", "known_error": "These runs use's own PAW data, which differ from the ground state's."}, "notes": ["Spin–orbit coupling is left out, which can move the gradients at and beside Ir and Bi. In our tests it moved some heavy elements' by next to nothing, and Bi's in Bi₂Se₃ by over half."], "caution": "Some of these results are doubtful; see the notes after them.", "values": {"sites": {"Ir": {"Vzz_1e21_V_per_m2": -15.9, "asymmetry": 0.0, "isotope": "191Ir", "quadrupole_coupling_size_MHz": 314, "highest_NQR_line_MHz": 157}, "Zn": {"Vzz_1e21_V_per_m2": 11.3, "asymmetry": 0.88, "isotope": "67Zn", "quadrupole_coupling_size_MHz": 33.3, "highest_NQR_line_MHz": 8.98}, "Bi": {"Vzz_1e21_V_per_m2": -11.1, "asymmetry": 0.0, "Vzz_axis": "along c (towards a neighbouring Ir)", "isotope": "209Bi", "quadrupole_coupling_size_MHz": 113, "highest_NQR_line_MHz": 18.8}}}, "structure": {"cell": {"a": 4.048, "c": 13.86}, "sites": [["Ir", "4e", 0, 0, 0.112], ["Zn", "4c", 0, 0.5, 0], ["Bi", "4e", 0, 0, 0.3205]], "relaxed_in": "r²SCAN", "starting_structure": "a calculated one from the Alexandria database"}, "ground_state": {"method": "r²SCAN", "program": "dft", "energy_above_hull_meV_per_atom": 137, "magnetic_order": "none"}, "notes_on_the_results": {"notes": ["The gradients are for atoms at rest. Vzz is the tensor's principal value of largest size. A coupling is the size of eQVzz/h, for the isotope's tabulated quadrupole moment Q (Stone, IAEA, INDC(NDS)-0833, 2021, and for Bi arXiv:2503.19488).", "By Löwdin's projections in the DFT code, Bi's p orbital along the axis of Vzz holds 1.15 electrons, and the two across it 1.06 each on average. These counts move charge from anions to cations, so they compare only between sites with like neighbours, and to about 0.03 electron. In our tests an imbalance of under 0.2 electron followed the gradient poorly.", "The gradient at Ir is less sure than the known error says.", "At Ir and Zn, a coarser mesh of k-points may change the gradient by up to a quarter, or by 0.04 × 10²¹ V/m² where it is small.", "Where the asymmetry is near 1, Vzz's sign and axis say little."]}, "run_times": {"this_property": ["r²SCAN single point with electric field gradients (6 atoms, 3,456 k-points): 91 s on 4 vCPUs (Intel Xeon).", "r²SCAN single point with electric field gradients on a coarser k-mesh as a check (6 atoms, 1,728 k-points): 23 s on 4 vCPUs (Intel Xeon).", "r²SCAN single point (6 atoms, 800 k-points): 27 s on 4 vCPUs (Intel Xeon).", "Together these used 9.4 vCPU-minutes."]}}